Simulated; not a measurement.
{"formula": "Li4In3RhO8", "space_group": "R-3m", "property": "spin–orbit splittings at the band edges", "method": {"name": "r²SCAN with spin–orbit coupling", "program": "dft", "known_error": "In our tests on 11 semiconductors with no atom heavier than tellurium, r²SCAN's split-off energies were typically 5% under the measured ones (in Carrier and Wei, arXiv:cond-mat/0403409), while its gaps are usually too narrow, and its spin splittings have had only one test against measurement (Sakano et al., arXiv:1205.3005)."}, "notes": ["The bands, and so the gap, were made self-consistent with spin–orbit coupling, with no atom moved.", "The crystal has an inversion, which with time reversal keeps every level twofold, so no band's spins are split.", "Coordinates of k are in the reciprocal axes of the conventional cell.", "The remaining notes are on the crystal's structure and ground state.", "The gap of an oxide of Zn, Cd, In or tetravalent Sn in r²SCAN is often half the real one."], "structure": {"cell": {"a": 6.264, "c": 14.813}, "sites": [["Li", "3a", 0, 0, 0], ["Li", "9e", 0.5, 0, 0], ["In", "9d", 0.5, 0, 0.5], ["Rh", "3b", 0, 0, 0.5], ["O", "6c", 0, 0, 0.2474], ["O", "18h", 0.1609, 0.8391, 0.579]], "relaxed_in": "r²SCAN", "starting_structure": "a calculated one, made by putting other elements into a structure from the Materials Project or the Crystallography Open Database and relaxing it with the learned potential PET-OMat"}, "values": {"r²SCAN_gap_without_the_coupling_eV": 2.18, "r²SCAN_gap_with_the_coupling_eV": 2.14, "valence_top_at": "zone-boundary point k = (0, 0.5, 1)", "conduction_bottom_at": "zone-boundary point k = (0, 0.5, 1)", "valence_spin_splitting_meV": 0, "valence_spin_splitting_coefficient_α_eV_Å": 0, "conduction_spin_splitting_meV": 0, "conduction_spin_splitting_coefficient_α_eV_Å": 0}, "ground_state": {"method": "r²SCAN", "program": "dft", "energy_above_hull_meV_per_atom": 26, "magnetic_order": "none"}, "notes_on_the_results": {"notes": ["Without the coupling, neither edge is a threefold level that lies clear of the other bands, so no split-off energy is given."]}, "run_times": {"this_property": ["r²SCAN+SOC single point with band energies (16 atoms, 4×4×4 k-mesh, with a search for the band edges over many further k-points): 5 s on 16 vCPUs (AMD EPYC)."]}}